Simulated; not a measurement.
{"formula": "La6MgZn5", "space_group": "Immm", "property": "plasma frequency and Fermi velocity", "method": {"name": "r²SCAN", "program": "The DFT code and BoltzTraP2 26.3.1", "known_error": "In our tests on 28 metals, its plasma frequencies missed the measured ones by 13% in the median and were mostly too high, most of all in the magnets Fe and FeSn, at 1.7 and 2.6 times the measured."}, "notes": ["BoltzTraP2 interpolated the bands from 2002 irreducible k-points. The sums over the Fermi surface are at 300 K, without spin–orbit coupling. The plasma frequency is Drude's, unscreened. All electrons are taken to have one mean free path λ, which isn't calculated. Correlations that make electrons heavier are left out."], "values": {"plasma_frequency_eV": 3.35, "rms_fermi_velocity_1e5_m_per_s": 3.47, "resistivity_times_mean_free_path_1e-16_ohm_m2": 17.2, "lowest_plasma_frequency_eV": 3.16, "highest_plasma_frequency_eV": 3.66, "resistivity_times_mean_free_path_along_best_axis_1e-16_ohm_m2": 14.3, "resistivity_times_mean_free_path_along_worst_axis_1e-16_ohm_m2": 20.2}, "structure": {"cell": {"a": 5.347, "b": 7.574, "c": 16.071}, "sites": [["La", "4g", 0, 0.2665, 0], ["La", "8l", 0, 0.2425, 0.3277], ["Mg", "2b", 0, 0.5, 0.5], ["Zn", "2c", 0.5, 0.5, 0], ["Zn", "4i", 0, 0, 0.1542], ["Zn", "4j", 0.5, 0, 0.3335]], "relaxed_in": "r²SCAN", "starting_structure": "a calculated one from the Alexandria database"}, "ground_state": {"method": "r²SCAN", "program": "dft", "energy_above_hull_meV_per_atom": 7, "magnetic_order": "none"}, "notes_on_the_results": {"notes": ["The plasma frequency is 3.66 eV along a, 3.21 along b and 3.16 along c, with a root mean square of 3.35. On their own k-mesh, these sums have 0.97 states per eV and atom at the Fermi level.", "The resistivity times λ is 14.3 × 10⁻¹⁶ Ω m² along a, 18.1 along b and 20.2 along c, with a harmonic mean of 17.2."]}, "run_times": {"this_property": ["r²SCAN single point with band energies, 10 runs (12 atoms, 144 k-points): from 11 s (bands at 48 k-points) to 65 s (bands at 1,001 k-points) on 16 vCPUs (AMD EPYC), summing to 6.5 min.", "BoltzTraP2, band interpolation and Boltzmann transport, 5 runs (12 atoms): from 3 s (8 bands, 48 irreducible k-points) to 24 s (9 bands, 2,002 irreducible k-points) on 4 vCPUs (AMD EPYC), summing to 41 s.", "Together these used 1.8 vCPU-hours."]}}